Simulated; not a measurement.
{"material": "amorphous Mg₀.₇Si₀.₃O₀.₉₅N₀.₂₄ on InAlAs₂", "family": "amorphous insulators on silicon, germanium and other cubic channels", "design": {"channel": "InAlAs2", "host": "Mg", "guest": "Si", "share": 0.3, "nitrogen": 0.2}, "what": "one periodic stack of amorphous Mg₀.₇Si₀.₃O₀.₉₅N₀.₂₄ and InAlAs₂(001), with two interfaces", "formula": "Al24In24Mg58As40N22O87Si25", "method": "A stack is periodic, with two abrupt interfaces on InAlAs₂(001), and has no native oxide, interlayer, hydrogen or fixed charge. Both of the channel's faces end in Al and In. The insulator has just enough extra anions to take the electrons of the faces' cut bonds. The channel is an unstrained, ordered cell of eight atoms, and not a random alloy. The insulator was melted and quenched between the faces by the learned potential PET-MAD, with every mass set to 25 u, under restraints that keep the channel whole, its back bonds free of anions, the anions apart and the film unpolarised. Then r²SCAN relaxed it for up to about eight steps at one k-point, with the channel's inner planes held, and lined up the two sides by the potentials at their atoms. The insulator's edges are medians over 6 cells of the glass alone, which PET-MAD quenched and r²SCAN relaxed. They are from PBE0 with 1/ε∞ of exact exchange, in one snapshot of PET-MAD's zero-point and 300 K vibrations. The channel's edges are HSE06's at r²SCAN's lattice, with the valence edge raised as spin–orbit coupling raises r²SCAN's. The code is our DFT code, but for the channel's lattice and spin–orbit shift and the glass's ε∞, which are VASP's.", "check_against_measurements": {"summary": "This method failed its check, against internal photoemission from one group on 12 channels and photoemission from seven groups on silicon. Between channels, a change in the insulator's conduction edge over the channel's valence edge was 0.68 eV off (root mean square), where 0.5 was allowed and predicting no change gives 0.70. A change of insulator was 0.69 eV off for electrons, against 0.64, and 0.87 for holes, against 0.92. Without silica, both were about twice as far off as predicting no change. Against internal photoemission, the conduction edges of insulators other than silica lay 0.5 eV too low on silicon, on average, and 0.5 eV too high on germanium. Barriers for holes were 0.7 eV too high on average, and Al₂O₃'s and HfO₂'s on silicon 0.9 to 2.3 eV too high. Nine of the alloy channels weren't compared, SiGe among them. The channel's gap, which the barrier for electrons subtracts, is unchecked, as are the density, the permittivity and the bonds.", "properties": {}}, "caveats": ["The potential feels no long-range field, and it sets where the ions near the interface end up, and so the interface's dipole. Melting eight pairs again in r²SCAN moved their mean barriers by up to 0.7 eV, and the standard errors leave that out.", "A stack has a gap if r²SCAN gives it over 0.3 eV at its one k-point. The others are averaged in, and the mean is unsound if they are the majority.", "By our own rule, a cell is partly crystallised if its cations' strongest Bragg peak is over half a perfect crystal's. Glassy ones have 0.15 to 0.4 of it, and some lie between.", "The hybrid's gaps of these glasses can miss those of real films by about 2 eV either way. Silica's is 9.9 eV against a measured 8.9 (Afanas'ev and Stesmans, 2000)."], "this_stack": {"electron_barrier_ev": 2.206, "hole_barrier_ev": 1.815, "r2scan_gap_at_one_k_point_ev": 1.758}, "mean_of_all_stacks": {"electron_barrier_ev": 1.688, "hole_barrier_ev": 2.33, "percent_with_a_gap": 90.0}, "partly_crystallised": false, "strongest_bragg_peak_of_the_cations": 0.128, "mean_atom_of_the_channel_faces": {"bonds_to_insulator_anions": 1.938, "bonds_to_insulator_cations": 0.25, "bonds_along_the_face": 0.0, "share_with_under_four_bonds": 0.062}, "largest_force_left_ev_angstrom": 0.279, "quench_ps": 14.4, "structure_from_learned_potential": {"lattice_angstrom": [[11.771, 0.0, 0.0], [0.0, 11.771, 0.0], [0.0, 0.0, 33.951]], "sites_fractional": [["Al", 0.0194, 0.0152, 0.4354], ["In", 0.2109, 0.2209, 0.4172], ["Al", 0.9833, 0.5219, 0.4357], ["In", 0.3115, 0.7919, 0.4316], ["Al", 0.4914, 0.0106, 0.4344], ["In", 0.7191, 0.2043, 0.4425], ["Al", 0.535, 0.5201, 0.4385], ["In", 0.7383, 0.7362, 0.4263], ["As", 0.1019, 0.3913, 0.3914], ["As", 0.3859, 0.1278, 0.3859], ["As", 0.1204, 0.8655, 0.3941], ["As", 0.406, 0.6287, 0.391], ["As", 0.617, 0.3645, 0.396], ["As", 0.8866, 0.1301, 0.3933], ["As", 0.6125, 0.8851, 0.3907], ["As", 0.8847, 0.6272, 0.384], ["Al", 0.993, 0.253, 0.3473], ["In", 0.2445, 0.9934, 0.3461], ["Al", 0.0056, 0.7534, 0.346], ["In", 0.257, 0.5083, 0.3488], ["Al", 0.5048, 0.2565, 0.3467], ["In", 0.7565, 0.0048, 0.3476], ["Al", 0.5062, 0.7537, 0.3459], ["In", 0.7435, 0.4902, 0.3477], ["As", 0.1142, 0.125, 0.3034], ["As", 0.3858, 0.375, 0.3034], ["As", 0.1142, 0.625, 0.3034], ["As", 0.3858, 0.875, 0.3034], ["As", 0.6142, 0.125, 0.3034], ["As", 0.8858, 0.375, 0.3034], ["As", 0.6142, 0.625, 0.3034], ["As", 0.8858, 0.875, 0.3034], ["Al", 0.0, 0.0, 0.26], ["In", 0.25, 0.25, 0.26], ["Al", 0.0, 0.5, 0.26], ["In", 0.25, 0.75, 0.26], ["Al", 0.5, 0.0, 0.26], ["In", 0.75, 0.25, 0.26], ["Al", 0.5, 0.5, 0.26], ["In", 0.75, 0.75, 0.26], ["As", 0.1142, 0.375, 0.2167], ["As", 0.3858, 0.125, 0.2167], ["As", 0.1142, 0.875, 0.2167], ["As", 0.3858, 0.625, 0.2167], ["As", 0.6142, 0.375, 0.2167], ["As", 0.8858, 0.125, 0.2167], ["As", 0.6142, 0.875, 0.2167], ["As", 0.8858, 0.625, 0.2167], ["Al", 0.0, 0.25, 0.1733], ["In", 0.25, 0.0, 0.1733], ["Al", 0.0, 0.75, 0.1733], ["In", 0.25, 0.5, 0.1733], ["Al", 0.5, 0.25, 0.1733], ["In", 0.75, 0.0, 0.1733], ["Al", 0.5, 0.75, 0.1733], ["In", 0.75, 0.5, 0.1733], ["As", 0.1142, 0.125, 0.13], ["As", 0.3858, 0.375, 0.13], ["As", 0.1142, 0.625, 0.13], ["As", 0.3858, 0.875, 0.13], ["As", 0.6142, 0.125, 0.13], ["As", 0.8858, 0.375, 0.13], ["As", 0.6142, 0.625, 0.13], ["As", 0.8858, 0.875, 0.13], ["Al", 0.9954, 0.0068, 0.0875], ["In", 0.2496, 0.2488, 0.0825], ["Al", 0.007, 0.4974, 0.0876], ["In", 0.2477, 0.7553, 0.085], ["Al", 0.5013, 0.0039, 0.0817], ["In", 0.7524, 0.2408, 0.0867], ["Al", 0.497, 0.5048, 0.0898], ["In", 0.7424, 0.7573, 0.0841], ["As", 0.1059, 0.3739, 0.0378], ["As", 0.3912, 0.1364, 0.0315], ["As", 0.1122, 0.8934, 0.0437], ["As", 0.3944, 0.6299, 0.0446], ["As", 0.6151, 0.382, 0.0516], ["As", 0.8785, 0.1116, 0.0408], ["As", 0.616, 0.8857, 0.0336], ["As", 0.9048, 0.6372, 0.0482], ["Al", 0.9565, 0.2606, 0.9966], ["In", 0.2369, 0.0071, 0.9917], ["Al", 0.0094, 0.7597, 0.9999], ["In", 0.2698, 0.4904, 0.0031], ["Al", 0.5054, 0.3035, 0.997], ["In", 0.8004, 0.9582, 0.9869], ["Al", 0.4808, 0.7663, 0.9945], ["In", 0.7829, 0.4865, 0.0172], ["O", 0.6745, 0.6294, 0.5487], ["O", 0.3766, 0.6864, 0.8586], ["Mg", 0.2395, 0.0417, 0.8043], ["O", 0.4052, 0.367, 0.8603], ["Mg", 0.5722, 0.3951, 0.5218], ["Si", 0.6571, 0.7432, 0.7378], ["O", 0.014, 0.4248, 0.6598], ["O", 0.9913, 0.6774, 0.9079], ["O", 0.414, 0.4052, 0.9773], ["O", 0.2883, 0.6692, 0.4774], ["O", 0.7335, 0.3317, 0.9053], ["Si", 0.939, 0.9803, 0.5787], ["O", 0.3427, 0.819, 0.9785], ["Si", 0.0127, 0.9524, 0.7463], ["Si", 0.3061, 0.9792, 0.6533], ["N", 0.2482, 0.4076, 0.6574], ["O", 0.2309, 0.9111, 0.8458], ["Mg", 0.6696, 0.1626, 0.9191], ["Si", 0.5214, 0.0866, 0.7719], ["Mg", 0.802, 0.8784, 0.5043], ["Si", 0.3617, 0.4268, 0.6905], ["Mg", 0.7363, 0.5002, 0.5784], ["Mg", 0.1692, 0.0796, 0.5854], ["O", 0.6822, 0.4929, 0.9618], ["N", 0.977, 0.102, 0.8855], ["Mg", 0.9768, 0.2483, 0.5817], ["O", 0.636, 0.0987, 0.6039], ["Mg", 0.4745, 0.8776, 0.5094], ["Mg", 0.7524, 0.0622, 0.7405], ["Mg", 0.2634, 0.0382, 0.488], ["O", 0.8451, 0.2345, 0.4895], ["N", 0.0973, 0.6852, 0.6568], ["O", 0.3789, 0.3407, 0.7299], ["Mg", 0.3692, 0.8495, 0.8748], ["Mg", 0.0218, 0.0099, 0.6669], ["O", 0.2046, 0.9744, 0.5363], ["Si", 0.9979, 0.7286, 0.691], ["Mg", 0.4273, 0.4716, 0.6066], ["Mg", 0.883, 0.6221, 0.7742], ["O", 0.0523, 0.3045, 0.7334], ["O", 0.6165, 0.5281, 0.6565], ["O", 0.3308, 0.9246, 0.6974], ["Mg", 0.6646, 0.6118, 0.9224], ["Mg", 0.4315, 0.2066, 0.8438], ["N", 0.1801, 0.5295, 0.5218], ["O", 0.8527, 0.7625, 0.8211], ["Mg", 0.4735, 0.7158, 0.8083], ["Mg", 0.2189, 0.6638, 0.8742], ["O", 0.521, 0.1116, 0.7246], ["O", 0.4772, 0.5431, 0.7972], ["N", 0.119, 0.6347, 0.8269], ["O", 0.2033, 0.3078, 0.5409], ["Mg", 0.7541, 0.5794, 0.4968], ["O", 0.8998, 0.9923, 0.7729], ["Si", 0.1449, 0.8518, 0.5478], ["O", 0.7445, 0.8497, 0.7427], ["O", 0.6005, 0.8127, 0.5928], ["Mg", 0.3607, 0.5507, 0.5122], ["Mg", 0.3944, 0.7762, 0.5933], ["Mg", 0.9108, 0.0965, 0.8193], ["O", 0.0653, 0.6298, 0.4578], ["O", 0.3778, 0.1902, 0.5087], ["O", 0.5831, 0.2338, 0.5333], ["O", 0.0424, 0.1773, 0.7942], ["Mg", 0.9209, 0.3222, 0.7737], ["N", 0.4613, 0.3618, 0.6574], ["O", 0.5206, 0.9156, 0.8797], ["Si", 0.8681, 0.3685, 0.5067], ["Si", 0.1145, 0.5001, 0.8077], ["Si", 0.0892, 0.1815, 0.7482], ["O", 0.1104, 0.4596, 0.5938], ["Mg", 0.1246, 0.9153, 0.8919], ["Mg", 0.6196, 0.0217, 0.8515], ["O", 0.228, 0.7901, 0.9135], ["Mg", 0.9248, 0.0952, 0.5081], ["O", 0.873, 0.7278, 0.6673], ["Mg", 0.3374, 0.582, 0.7611], ["Si", 0.8974, 0.77, 0.9205], ["O", 0.8341, 0.5254, 0.6229], ["O", 0.5755, 0.1771, 0.8722], ["N", 0.171, 0.9842, 0.6375], ["O", 0.7794, 0.2336, 0.7504], ["N", 0.8132, 0.5591, 0.8416], ["O", 0.9481, 0.8884, 0.8973], ["Si", 0.8671, 0.0056, 0.8931], ["Mg", 0.3158, 0.2517, 0.6382], ["Si", 0.1145, 0.4213, 0.5444], ["N", 0.9929, 0.8687, 0.707], ["Mg", 0.2746, 0.2996, 0.7749], ["O", 0.2263, 0.4638, 0.781], ["Mg", 0.1838, 0.7914, 0.802], ["Mg", 0.9918, 0.5764, 0.6259], ["Mg", 0.246, 0.3214, 0.8644], ["O", 0.1196, 0.9302, 0.7755], ["Si", 0.1244, 0.3794, 0.635], ["Si", 0.3365, 0.2758, 0.5465], ["N", 0.7466, 0.4202, 0.5262], ["O", 0.3429, 0.1897, 0.5847], ["O", 0.6415, 0.3835, 0.8248], ["Si", 0.6027, 0.3937, 0.648], ["O", 0.4776, 0.4726, 0.4822], ["Mg", 0.5704, 0.3572, 0.8788], ["O", 0.7841, 0.0336, 0.6878], ["O", 0.4643, 0.7276, 0.5399], ["N", 0.6934, 0.3046, 0.6732], ["N", 0.5777, 0.1039, 0.4662], ["O", 0.6354, 0.7252, 0.6906], ["O", 0.5513, 0.7121, 0.9528], ["N", 0.8413, 0.3484, 0.9806], ["O", 0.2311, 0.7822, 0.5765], ["Mg", 0.659, 0.9617, 0.5707], ["O", 0.7195, 0.6313, 0.7575], ["O", 0.0066, 0.0967, 0.5603], ["O", 0.4048, 0.3971, 0.5536], ["O", 0.1165, 0.2483, 0.6195], ["Mg", 0.464, 0.5423, 0.9467], ["O", 0.8926, 0.4563, 0.4683], ["O", 0.6424, 0.8435, 0.5196], ["O", 0.1377, 0.708, 0.9814], ["Mg", 0.9866, 0.7879, 0.4691], ["O", 0.2761, 0.1988, 0.8254], ["O", 0.6165, 0.2702, 0.9624], ["Mg", 0.7794, 0.8975, 0.7975], ["O", 0.5472, 0.5148, 0.8986], ["O", 0.1108, 0.4025, 0.843], ["Si", 0.7345, 0.3382, 0.7206], ["N", 0.7569, 0.0132, 0.9273], ["O", 0.63, 0.7, 0.8339], ["O", 0.3221, 0.7424, 0.777], ["Si", 0.5171, 0.1347, 0.5104], ["O", 0.8437, 0.4216, 0.7191], ["N", 0.6473, 0.0478, 0.7919], ["Mg", 0.8131, 0.8742, 0.6891], ["O", 0.3053, 0.6037, 0.9488], ["Si", 0.2515, 0.7309, 0.9564], ["O", 0.994, 0.4788, 0.7823], ["N", 0.7642, 0.7392, 0.8993], ["Si", 0.0781, 0.1409, 0.9209], ["Mg", 0.7694, 0.1174, 0.6406], ["Mg", 0.0295, 0.2566, 0.8518], ["Mg", 0.6879, 0.2302, 0.8041], ["Mg", 0.6889, 0.2462, 0.578], ["O", 0.3947, 0.6299, 0.6234], ["Mg", 0.6313, 0.8494, 0.9148], ["Si", 0.601, 0.7436, 0.5518], ["O", 0.8618, 0.2662, 0.827], ["N", 0.9339, 0.9549, 0.4737], ["N", 0.3843, 0.9311, 0.4626], ["Mg", 0.4692, 0.0722, 0.5999], ["O", 0.6141, 0.3894, 0.5994], ["O", 0.1155, 0.7696, 0.5085], ["Si", 0.7261, 0.363, 0.9523], ["O", 0.7987, 0.0004, 0.8502], ["O", 0.6496, 0.603, 0.4515], ["O", 0.225, 0.1574, 0.7487], ["O", 0.4974, 0.2161, 0.7912], ["O", 0.5371, 0.7765, 0.7582], ["O", 0.9066, 0.0102, 0.6238], ["Mg", 0.6558, 0.5483, 0.8035], ["O", 0.6157, 0.3765, 0.7407], ["Mg", 0.4993, 0.6365, 0.6722], ["O", 0.0352, 0.0783, 0.7219], ["Mg", 0.969, 0.6317, 0.8546], ["Mg", 0.524, 0.2645, 0.7052], ["O", 0.1434, 0.2414, 0.8979], ["O", 0.1379, 0.0984, 0.4537], ["O", 0.3562, 0.112, 0.6619], ["O", 0.8209, 0.9812, 0.5512], ["O", 0.8332, 0.7278, 0.4806], ["Mg", 0.4415, 0.5334, 0.855], ["N", 0.9854, 0.3652, 0.5362], ["N", 0.8939, 0.8082, 0.9692], ["O", 0.1622, 0.0307, 0.9335], ["N", 0.3677, 0.5642, 0.7032], ["Mg", 0.1249, 0.8212, 0.6217], ["Mg", 0.7487, 0.6252, 0.6613], ["O", 0.9884, 0.6364, 0.7273], ["Mg", 0.3508, 0.0811, 0.7197], ["O", 0.5025, 0.0239, 0.5401], ["Si", 0.7605, 0.6927, 0.8496], ["Mg", 0.0089, 0.4662, 0.7188], ["Mg", 0.851, 0.3738, 0.649], ["N", 0.0229, 0.8668, 0.5737], ["O", 0.4025, 0.0089, 0.7762], ["O", 0.3938, 0.9312, 0.6193], ["Mg", 0.2542, 0.6098, 0.6591], ["O", 0.8346, 0.2523, 0.6088], ["Mg", 0.395, 0.853, 0.744], ["Mg", 0.7913, 0.3967, 0.8539], ["O", 0.0304, 0.1831, 0.9628], ["Si", 0.1612, 0.6409, 0.4931], ["Mg", 0.5096, 0.3843, 0.7833]]}, "structure_after_r2scan": {"lattice_angstrom": [[11.771, 0.0, 0.0], [0.0, 11.771, 0.0], [0.0, 0.0, 33.951]], "sites_fractional": [["Al", 0.0178, 0.0073, 0.436], ["In", 0.2133, 0.2175, 0.421], ["Al", 0.9841, 0.5108, 0.435], ["In", 0.3095, 0.7815, 0.4345], ["Al", 0.4877, 0.0023, 0.4364], ["In", 0.7151, 0.196, 0.4437], ["Al", 0.5301, 0.5119, 0.4367], ["In", 0.735, 0.7306, 0.4265], ["As", 0.1041, 0.3835, 0.3913], ["As", 0.3851, 0.1246, 0.3877], ["As", 0.1225, 0.8604, 0.3945], ["As", 0.4028, 0.6252, 0.3907], ["As", 0.6179, 0.3576, 0.3958], ["As", 0.8856, 0.1277, 0.3941], ["As", 0.6107, 0.8812, 0.3914], ["As", 0.8843, 0.6241, 0.3847], ["Al", 0.9918, 0.2496, 0.3474], ["In", 0.2443, 0.9927, 0.347], ["Al", 0.0045, 0.7515, 0.3464], ["In", 0.2546, 0.5052, 0.3487], ["Al", 0.5022, 0.2531, 0.347], ["In", 0.7554, 0.003, 0.3482], ["Al", 0.5041, 0.7519, 0.3461], ["In", 0.7423, 0.4881, 0.3481], ["As", 0.1142, 0.125, 0.3034], ["As", 0.3858, 0.375, 0.3034], ["As", 0.1142, 0.625, 0.3034], ["As", 0.3858, 0.875, 0.3034], ["As", 0.6142, 0.125, 0.3034], ["As", 0.8858, 0.375, 0.3034], ["As", 0.6142, 0.625, 0.3034], ["As", 0.8858, 0.875, 0.3034], ["Al", 0.0, 0.0, 0.26], ["In", 0.25, 0.25, 0.26], ["Al", 0.0, 0.5, 0.26], ["In", 0.25, 0.75, 0.26], ["Al", 0.5, 0.0, 0.26], ["In", 0.75, 0.25, 0.26], ["Al", 0.5, 0.5, 0.26], ["In", 0.75, 0.75, 0.26], ["As", 0.1142, 0.375, 0.2167], ["As", 0.3858, 0.125, 0.2167], ["As", 0.1142, 0.875, 0.2167], ["As", 0.3858, 0.625, 0.2167], ["As", 0.6142, 0.375, 0.2167], ["As", 0.8858, 0.125, 0.2167], ["As", 0.6142, 0.875, 0.2167], ["As", 0.8858, 0.625, 0.2167], ["Al", 0.0, 0.25, 0.1733], ["In", 0.25, 0.0, 0.1733], ["Al", 0.0, 0.75, 0.1733], ["In", 0.25, 0.5, 0.1733], ["Al", 0.5, 0.25, 0.1733], ["In", 0.75, 0.0, 0.1733], ["Al", 0.5, 0.75, 0.1733], ["In", 0.75, 0.5, 0.1733], ["As", 0.1142, 0.125, 0.13], ["As", 0.3858, 0.375, 0.13], ["As", 0.1142, 0.625, 0.13], ["As", 0.3858, 0.875, 0.13], ["As", 0.6142, 0.125, 0.13], ["As", 0.8858, 0.375, 0.13], ["As", 0.6142, 0.625, 0.13], ["As", 0.8858, 0.875, 0.13], ["Al", 0.9943, 0.0067, 0.0874], ["In", 0.2493, 0.2475, 0.0827], ["Al", 0.0062, 0.4965, 0.0877], ["In", 0.2458, 0.756, 0.0856], ["Al", 0.5001, 0.0034, 0.0816], ["In", 0.7508, 0.2418, 0.087], ["Al", 0.4964, 0.5047, 0.0897], ["In", 0.7399, 0.758, 0.0846], ["As", 0.1009, 0.3682, 0.0385], ["As", 0.3884, 0.1331, 0.0317], ["As", 0.1079, 0.8892, 0.044], ["As", 0.387, 0.6259, 0.0453], ["As", 0.6131, 0.3811, 0.0515], ["As", 0.8702, 0.1066, 0.042], ["As", 0.6103, 0.8805, 0.034], ["As", 0.8995, 0.6346, 0.0493], ["Al", 0.9512, 0.2514, 0.998], ["In", 0.2303, 0.0032, 0.9922], ["Al", 0.0022, 0.7537, 0.0009], ["In", 0.2622, 0.4853, 0.0041], ["Al", 0.5011, 0.3005, 0.998], ["In", 0.7944, 0.9515, 0.9876], ["Al", 0.4719, 0.7596, 0.9956], ["In", 0.7818, 0.4836, 0.0164], ["O", 0.6512, 0.6116, 0.5469], ["O", 0.3636, 0.6786, 0.862], ["Mg", 0.2274, 0.0303, 0.8068], ["O", 0.394, 0.358, 0.8622], ["Mg", 0.5695, 0.3869, 0.5195], ["Si", 0.6414, 0.7372, 0.7385], ["O", 0.9967, 0.4146, 0.6595], ["O", 0.9812, 0.6734, 0.9065], ["O", 0.4078, 0.4011, 0.9789], ["O", 0.2854, 0.6527, 0.4789], ["O", 0.728, 0.324, 0.9061], ["Si", 0.9345, 0.9744, 0.5789], ["O", 0.3341, 0.8123, 0.9795], ["Si", 0.0025, 0.9426, 0.7483], ["Si", 0.2962, 0.9696, 0.6543], ["N", 0.2332, 0.3986, 0.6595], ["O", 0.2199, 0.9014, 0.8479], ["Mg", 0.6605, 0.1557, 0.9212], ["Si", 0.5055, 0.0878, 0.7739], ["Mg", 0.8022, 0.8706, 0.5065], ["Si", 0.3472, 0.4208, 0.692], ["Mg", 0.7261, 0.4868, 0.5759], ["Mg", 0.163, 0.0752, 0.5878], ["O", 0.6838, 0.4882, 0.9615], ["N", 0.9683, 0.0968, 0.8879], ["Mg", 0.9668, 0.2372, 0.5831], ["O", 0.6312, 0.0825, 0.6071], ["Mg", 0.4773, 0.8742, 0.5142], ["Mg", 0.7338, 0.0612, 0.7414], ["Mg", 0.2586, 0.0245, 0.4895], ["O", 0.8389, 0.2237, 0.4901], ["N", 0.0804, 0.6768, 0.6569], ["O", 0.3632, 0.3295, 0.729], ["Mg", 0.3568, 0.8413, 0.8777], ["Mg", 0.0156, 0.9973, 0.6689], ["O", 0.1966, 0.9646, 0.5376], ["Si", 0.9803, 0.7183, 0.6912], ["Mg", 0.429, 0.4823, 0.6076], ["Mg", 0.8603, 0.5768, 0.7673], ["O", 0.0378, 0.291, 0.7309], ["O", 0.5888, 0.5396, 0.6449], ["O", 0.3209, 0.9179, 0.6987], ["Mg", 0.6542, 0.6055, 0.923], ["Mg", 0.4167, 0.1943, 0.8483], ["N", 0.1677, 0.5158, 0.5213], ["O", 0.8436, 0.7683, 0.8268], ["Mg", 0.4621, 0.7114, 0.8109], ["Mg", 0.2043, 0.6539, 0.8774], ["O", 0.5117, 0.1148, 0.7265], ["O", 0.468, 0.5377, 0.801], ["N", 0.114, 0.6252, 0.8282], ["O", 0.1987, 0.2997, 0.5421], ["Mg", 0.7419, 0.5751, 0.4964], ["O", 0.8894, 0.9851, 0.7743], ["Si", 0.133, 0.8434, 0.5476], ["O", 0.7273, 0.845, 0.7446], ["O", 0.6565, 0.7815, 0.6002], ["Mg", 0.3415, 0.5113, 0.5084], ["Mg", 0.3646, 0.768, 0.5963], ["Mg", 0.9062, 0.0878, 0.8207], ["O", 0.0621, 0.6212, 0.4575], ["O", 0.3745, 0.1863, 0.5101], ["O", 0.5798, 0.2279, 0.5346], ["O", 0.0312, 0.1729, 0.7942], ["Mg", 0.9168, 0.3129, 0.7757], ["N", 0.4541, 0.3631, 0.6586], ["O", 0.5087, 0.9099, 0.8816], ["Si", 0.864, 0.359, 0.5055], ["Si", 0.1112, 0.4889, 0.8109], ["Si", 0.0807, 0.1732, 0.7486], ["O", 0.0995, 0.4488, 0.5947], ["Mg", 0.1128, 0.9076, 0.8933], ["Mg", 0.6081, 0.0167, 0.8533], ["O", 0.2146, 0.7831, 0.9158], ["Mg", 0.9197, 0.0864, 0.5089], ["O", 0.8556, 0.7257, 0.6675], ["Mg", 0.3279, 0.5726, 0.7648], ["Si", 0.8871, 0.7638, 0.9211], ["O", 0.8206, 0.527, 0.6191], ["O", 0.5617, 0.1696, 0.8756], ["N", 0.1617, 0.9712, 0.6375], ["O", 0.7669, 0.2295, 0.7511], ["N", 0.8008, 0.5574, 0.8405], ["O", 0.9364, 0.8835, 0.8984], ["Si", 0.857, 0.0011, 0.8946], ["Mg", 0.3161, 0.2497, 0.64], ["Si", 0.1044, 0.4093, 0.5457], ["N", 0.9817, 0.8571, 0.7092], ["Mg", 0.2804, 0.2812, 0.7791], ["O", 0.2275, 0.4465, 0.7873], ["Mg", 0.1734, 0.7814, 0.8046], ["Mg", 0.9788, 0.5678, 0.626], ["Mg", 0.2334, 0.3135, 0.8668], ["O", 0.1079, 0.9204, 0.7781], ["Si", 0.1118, 0.3686, 0.6362], ["Si", 0.3321, 0.2696, 0.548], ["N", 0.7416, 0.4154, 0.5224], ["O", 0.3415, 0.1862, 0.5864], ["O", 0.6333, 0.3741, 0.8278], ["Si", 0.5944, 0.4004, 0.6485], ["O", 0.4706, 0.4561, 0.4791], ["Mg", 0.5605, 0.3486, 0.8811], ["O", 0.7789, 0.0279, 0.69], ["O", 0.4692, 0.7473, 0.5527], ["N", 0.6927, 0.3328, 0.6773], ["N", 0.573, 0.0964, 0.4679], ["O", 0.6178, 0.7209, 0.6911], ["O", 0.5397, 0.7034, 0.954], ["N", 0.8388, 0.3413, 0.9812], ["O", 0.2123, 0.7689, 0.5767], ["Mg", 0.671, 0.9462, 0.5769], ["O", 0.7005, 0.6258, 0.7586], ["O", 0.0044, 0.0886, 0.5612], ["O", 0.3991, 0.3934, 0.5534], ["O", 0.1041, 0.2381, 0.6201], ["Mg", 0.4533, 0.5388, 0.9478], ["O", 0.8966, 0.4387, 0.4662], ["O", 0.6461, 0.8384, 0.5268], ["O", 0.13, 0.6985, 0.9838], ["Mg", 0.981, 0.7771, 0.4687], ["O", 0.2605, 0.183, 0.8307], ["O", 0.6115, 0.267, 0.9635], ["Mg", 0.7696, 0.8908, 0.7989], ["O", 0.537, 0.5063, 0.9003], ["O", 0.0988, 0.3958, 0.8473], ["Si", 0.7246, 0.3456, 0.7264], ["N", 0.7475, 0.0066, 0.9289], ["O", 0.6192, 0.7005, 0.8361], ["O", 0.3115, 0.7344, 0.7796], ["Si", 0.5125, 0.1288, 0.5122], ["O", 0.832, 0.4279, 0.7362], ["N", 0.6319, 0.0527, 0.7941], ["Mg", 0.8046, 0.8683, 0.6938], ["O", 0.2941, 0.5963, 0.9497], ["Si", 0.2417, 0.7241, 0.9581], ["O", 0.9982, 0.4656, 0.783], ["N", 0.7527, 0.7335, 0.9016], ["Si", 0.0705, 0.1329, 0.9232], ["Mg", 0.7703, 0.1028, 0.6415], ["Mg", 0.0154, 0.2527, 0.8562], ["Mg", 0.6892, 0.2242, 0.8068], ["Mg", 0.6772, 0.2289, 0.5811], ["O", 0.372, 0.6288, 0.6268], ["Mg", 0.6206, 0.8437, 0.9163], ["Si", 0.6071, 0.7362, 0.5583], ["O", 0.8532, 0.2604, 0.829], ["N", 0.9311, 0.9456, 0.4737], ["N", 0.3846, 0.9197, 0.4654], ["Mg", 0.4628, 0.0605, 0.6017], ["O", 0.6148, 0.3735, 0.601], ["O", 0.1117, 0.7615, 0.5075], ["Si", 0.7234, 0.3565, 0.9529], ["O", 0.7878, 0.0011, 0.8518], ["O", 0.6406, 0.5994, 0.4507], ["O", 0.2164, 0.1496, 0.7505], ["O", 0.464, 0.2135, 0.7931], ["O", 0.522, 0.7694, 0.7593], ["O", 0.9019, 0.0003, 0.6242], ["Mg", 0.6426, 0.5482, 0.8064], ["O", 0.6013, 0.3728, 0.7456], ["Mg", 0.48, 0.6345, 0.6753], ["O", 0.0302, 0.0656, 0.7234], ["Mg", 0.9572, 0.6349, 0.8514], ["Mg", 0.5138, 0.2707, 0.7088], ["O", 0.1321, 0.239, 0.9026], ["O", 0.1375, 0.0889, 0.4543], ["O", 0.3456, 0.1032, 0.6615], ["O", 0.8179, 0.9838, 0.551], ["O", 0.8263, 0.7201, 0.4816], ["Mg", 0.4267, 0.5261, 0.8579], ["N", 0.9769, 0.3512, 0.537], ["N", 0.8884, 0.8024, 0.97], ["O", 0.1579, 0.0235, 0.9337], ["N", 0.3514, 0.5571, 0.706], ["Mg", 0.1067, 0.8107, 0.6214], ["Mg", 0.7183, 0.6594, 0.645], ["O", 0.9715, 0.6204, 0.7254], ["Mg", 0.3423, 0.0768, 0.7199], ["O", 0.4953, 0.0204, 0.5423], ["Si", 0.7506, 0.6921, 0.8514], ["Mg", 0.0038, 0.4532, 0.7194], ["Mg", 0.8353, 0.3737, 0.6445], ["N", 0.0083, 0.856, 0.5715], ["O", 0.3912, 0.0034, 0.7764], ["O", 0.3867, 0.92, 0.6209], ["Mg", 0.2362, 0.6012, 0.6619], ["O", 0.824, 0.24, 0.6099], ["Mg", 0.3809, 0.8469, 0.7464], ["Mg", 0.7831, 0.3947, 0.8552], ["O", 0.0252, 0.1654, 0.9666], ["Si", 0.1555, 0.6311, 0.4938], ["Mg", 0.502, 0.378, 0.7903]]}, "definitions": "The barrier for holes is the channel's valence edge less the insulator's, and that for electrons is the insulator's conduction edge less the channel's. By our own rule, the glass's valence edge passes over one filled level for every 20 anions, which in oxides usually puts it 0.2 to 0.7 eV under the highest, and with nitrogen can put it further. Its conduction edge passes over up to as many empty levels that are spread over fewer than ten atoms.", "run_times": ["r²SCAN and HSE06 on the channel's crystal in our DFT code (8 atoms): 322 s on 16 vCPUs (Intel Xeon).", "melt, quench and vibrations of the glass with PET-MAD, 6 runs (131 atoms): 1,173 to 3,138 s each on 4 vCPUs (AMD EPYC, Intel Xeon).", "r²SCAN relaxation of the glass in our DFT code, 6 runs (131 atoms): 105 to 505 s each on 16 vCPUs (AMD EPYC, Intel Xeon).", "levels of the glass in our DFT code, once with HSE06 and twice with dielectric-dependent PBE0, 6 runs (131 atoms): 278 to 562 s each on 16 vCPUs (AMD EPYC, Intel Xeon).", "melt and quench of the insulator on the channel with PET-MAD, 10 runs (280 atoms): 535 to 1,618 s each on 16 vCPUs (AMD EPYC, Intel Xeon).", "r²SCAN relaxation of the stack in our DFT code, 10 runs (280 atoms): 223 to 1,150 s each on 16 vCPUs (AMD EPYC, Intel Xeon)."]}